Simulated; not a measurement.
{"formula": "KCu4AsS4", "space_group": "P2_1", "property": "relaxed structure and ground state", "method": {"name": "r²SCAN", "program": "VASP 6.6.1", "in_general": "The crystal is relaxed with density functional theory in VASP, a plane-wave PAW code, using r²SCAN, a meta-GGA functional, with spin. DFT starts from a learned potential's guess (PET-MAD or PET-OMat) where that lies near the starting structure, and from the starting structure too where the guess goes far. A few collinear magnetic orders are tried wherever a moment survives, and the relaxation keeps the starting symmetry unless such an order lowers it. All this is at 0 K, for perfectly ordered crystals, without zero-point energy, spin–orbit coupling, a Hubbard U or long-range dispersion forces. VASP gives the energies, forces and stresses, and our own optimiser moves the atoms and the cell, with the stress corrected for the finite cutoff."}, "values": {"volume_Å3_per_atom": 19.32, "density_g_per_cm3": 4.27, "formation_energy_eV_per_atom": -0.474, "cohesive_energy_eV_per_atom": 3.57, "band_gap_eV": 1.42, "least_direct_gap_eV": 1.47, "magnetic_order": "none"}, "structure": {"cell": {"a": 6.496, "b": 6.381, "c": 9.568, "beta": 102.98}, "sites": [["K", "2a", 0.1751, 0, 0.1367], ["Cu", "2a", 0.1347, 0.493, 0.389], ["Cu", "2a", 0.2066, 0.144, 0.5455], ["Cu", "2a", 0.4232, 0.1158, 0.8742], ["Cu", "2a", 0.4799, 0.8549, 0.5139], ["As", "2a", 0.3011, 0.6405, 0.7477], ["S", "2a", 0.0375, 0.4425, 0.6016], ["S", "2a", 0.1125, 0.9068, 0.8084], ["S", "2a", 0.3438, 0.4385, 0.9485], ["S", "2a", 0.4397, 0.6225, 0.341]], "relaxed_in": "r²SCAN", "starting_structure": "a measured one from the Crystallography Open Database", "before_relaxation": {"space_group": "P2_1", "cell": {"a": 6.616, "b": 6.387, "c": 9.557, "beta": 103.38}, "sites": [["K", "2a", 0.1787, 0, 0.1367], ["Cu", "2a", 0.1379, 0.4965, 0.3891], ["Cu", "2a", 0.2065, 0.1414, 0.5634], ["Cu", "2a", 0.426, 0.1211, 0.8755], ["Cu", "2a", 0.4773, 0.8515, 0.5144], ["As", "2a", 0.2947, 0.6365, 0.7478], ["S", "2a", 0.035, 0.4436, 0.6034], ["S", "2a", 0.1169, 0.9042, 0.8069], ["S", "2a", 0.3341, 0.4398, 0.9491], ["S", "2a", 0.4385, 0.6191, 0.3415]]}}, "measured": ["Measured at an unlisted temperature: a = 6.616 Å, b = 6.387 Å, c = 9.557 Å and β = 103.38° (Yao et al., Journal of Solid State Chemistry, 2012; COD 1562758). The relaxed volume is 1.6% smaller. In the measured cell, the relaxed fractional coordinates put every atom within 0.18 Å of its measured place."], "notes_on_the_results": {"notes": ["Relaxed KCu₄AsS₄: space group P2_1, 20 atoms in the primitive cell, 19.32 Å³ per atom, 4.27 g/cm³", "Neighbours: K has 7 S at 3.13 to 3.63 Å, 2 Cu at 3.36 and 3.60 Å and 2 As at 3.45 and 3.62 Å [2 more S at 4.26 to 4.30 Å]. Cu1 has 4 S (3 at 2.26 to 2.29 and 1 at 3.09 Å) and 3 Cu (2 at 2.62 and 1 at 2.67 Å) [CuS₄, with angles of 86 to 131°; 1 more S at 3.69 Å]. Cu2 has 4 S (3 at 2.27 to 2.32 and 1 at 3.11 Å) and 4 Cu (1 at 2.61, 2 at 2.62 and 1 at 2.67 Å). Cu3 has 4 S at 2.28 to 2.42 Å [CuS₄ tetrahedron, angles 104 to 114°]. Cu4 has 2 S at 2.19 Å (168° apart), 3 Cu (1 at 2.61 and 2 at 2.62 Å) and 1 As at 3.06 Å [1 more As at 3.63 Å]. As has 3 S (1 at 2.25, 1 at 2.28 and 1 at 2.33 Å), 2 Cu at 3.06 and 3.30 Å and 1 K at 3.45 Å. S1 has 4 Cu (3 at 2.27 to 2.32 and 1 at 3.09 Å), 1 As at 2.33 Å and 1 K at 3.14 Å. S2 has 1 As at 2.25 Å, 3 Cu (1 at 2.26, 1 at 2.38 and 1 at 3.11 Å) and 2 K at 3.13 and 3.31 Å. S3 has 2 Cu at 2.28 and 2.30 Å, 1 As at 2.28 Å and 3 K (1 at 3.31, 1 at 3.42 and 1 at 3.63 Å). S4 has 5 Cu at 2.19 to 2.42 Å and 1 K at 3.33 Å.", "DFT ends in this structure both from the starting structure and from a learned potential's guess.", "Formation energy: −0.474 eV per atom, from bcc K (space group Im-3m), fcc Cu (space group Fm-3m), black As (space group Cmce, not its usual form) and orthorhombic S₈ (space group Fddd).", "Magnetism: no moments survive from a start with parallel spins.", "Band gap (r²SCAN): 1.42 eV, indirect, from a point near k = (0.15, 0, −0.1) to the zone-boundary point k = (0, 0, 0.5). The least direct gap is 1.47 eV, at a point near k = (0.2, 0, −0.17). Here k is in the reciprocal axes of the conventional cell."]}, "run_times": {"this_calculation": ["VASP, r²SCAN single point, 2 runs (20 atoms, 12 k-points, spin-polarised, light settings): 3.9 to 4.0 min each on 4 vCPUs (AMD EPYC).", "VASP, r²SCAN single point (20 atoms, 60 k-points): 4.4 min on 16 vCPUs (AMD EPYC).", "The learned potential PET-OMat, finite-difference Hessian to precondition DFT's relaxation, 2 runs (20 atoms): 11 to 12 s each on 4 vCPUs (AMD EPYC).", "VASP, r²SCAN relaxation, 2 runs (20 atoms, 12 k-points): 5.5 min (5 steps) and 6.2 min (6 steps) on 16 vCPUs.", "VASP, r²SCAN single point with band energies (20 atoms, 24 k-points, bands at 108 k-points): 8.5 min on 16 vCPUs (AMD EPYC).", "Together these used 7.1 vCPU-hours."]}}